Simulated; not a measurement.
{"formula": "Fe2NiCuN", "space_group": "P4/mmm", "property": "Bader charges", "method": {"name": "r²SCAN, with Bader's analysis of the density", "program": "our DFT code", "known_error": "In our tests on over 100 crystals, our DFT code's and VASP's mean charges of an element differed by 0.01 e in the median, and by about 0.3 e at most, in perchlorates, where our DFT code's match a calculation with all the electrons."}, "notes": ["A Bader charge is not an oxidation state: in a salt it's usually smaller, and in an alloy it also counts how the atoms share the space.", "Our own script averages the atoms' charges, and gives any maximum of the density on a bond between two like atoms of a non-metal or metalloid to those atoms.", "Electrons between the atoms, as in an electride, count as an atom's unless the density has a maximum there.", "The remaining notes are on the crystal's structure and ground state.", "r²SCAN can give a metal moments that are too large, or that the real one lacks, and can choose the wrong order."], "caution": "The crystal's structure or ground state is in some doubt; see the notes after the results.", "structure": {"cell": {"a": 3.778, "c": 3.75}, "sites": [["Fe", "2e", 0, 0.5, 0.5], ["Ni", "1a", 0, 0, 0], ["Cu", "1c", 0.5, 0.5, 0], ["N", "1b", 0, 0, 0.5]], "relaxed_in": "r²SCAN", "starting_structure": "a calculated one from the Alexandria database"}, "values": {"mean_charges_e": {"Fe": 0.71, "Ni": 0.25, "Cu": -0.21, "N": -1.46}, "mean_basin_volumes_Å3": {"Fe": 10.5, "Ni": 11.0, "Cu": 13.4, "N": 8.1}}, "ground_state": {"method": "r²SCAN", "program": "our DFT code", "energy_above_hull_meV_per_atom": 76, "magnetic_order": "ferromagnetic", "kind_of_order_is_decided_in_this_method": false}, "notes_on_the_results": {"notes": ["The remaining notes are on the crystal's structure and ground state.", "The magnetic order is undecided, since the lowest states are too close to rank with confidence.", "A distortion to a lower symmetry strains the crystal by up to 2.8%, which is averaged out in the structure that is given."]}, "run_times": {"this_property": ["Our DFT code, r²SCAN single point with Bader charges (10 atoms, 800 k-points, spin-polarised): 62 s on 16 vCPUs (AMD EPYC)."]}}